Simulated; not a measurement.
{"reaction": "Zr(NMe2)3(OAc) → Zr(NMe2)3 + OAc", "what": "Loss of OAc from (acetato)tris(dimethylamido)zirconium as a radical, in the gas", "ligands": {"NMe2": "dimethylamido", "OAc": "acetato"}, "about": "Each species is calculated as one uncharged molecule in vacuum, in its lowest form found, whatever its form in a real solid, liquid or vapour. Molecules are chosen to fill series, and some have never been made.", "series": ["Loss of OAc from M(NMe2)3(OAc) as a radical, in the gas", "Loss of X from Zr(NMe2)3X as a radical, in the gas"], "method": {"program": "The DFT code, in Gaussian basis sets, with all electrons and scalar relativity (X2C).", "structures": "Shapes, conformers and spins were searched with the learned potential OrbMol-v2. The lowest few of each spin were then relaxed in PBE0-D3(BJ), which also gave the harmonic vibrations. That used x2c-TZVPPall on C and H, and the energies' basis on other atoms.", "energies": "Single points on those structures, each with a search for lower electronic states, in x2c-TZVPPall (quadruple zeta from K on) with added diffuse functions, and with no counterpoise correction. Open shells are unrestricted, and so is a singlet where that lowers it. Each species has the spin that is lowest in ωB97M-V, which is the main method. ωB97M(2) is a double hybrid. Its second-order term can fail badly for a partly filled d shell, above all in the first row.", "CCSD(T)": "On restricted Hartree–Fock orbitals, in x2c-TZVPPall, plus MP2's change on going to x2c-QZVPPall with added diffuse functions. Hf to Hg instead have cc-pwCVTZ-PP and cc-pwCVQZ-PP, with core potentials. The valence is correlated, with any shells just under it, and the rest is frozen. It isn't extrapolated to a complete basis. Where CCSD(T)'s reference wasn't Hartree–Fock's lowest determinant, both runs of MP2 kept that reference, by maximum overlap. ", "thermal_terms": "An ideal gas at 1 bar, of rigid rotors with PBE0-D3(BJ)'s unscaled harmonic vibrations. The entropy of modes under about 100 cm⁻¹ is damped by Grimme's formula. Only one conformer counts, so entropies and free energies of floppy molecules are rough. All the methods share these terms, and the spin–orbit shift.", "charges_and_bond_orders": "Intrinsic charges and spin populations come from the DFT code's own form of intrinsic atomic orbitals, and bond orders are Wiberg–Mayer indices in similar orbitals.", "spin_orbit_coupling": "Its shift is that of self-consistent two-component PBE0, in a triple-zeta basis with spin–orbit core potentials on heavy atoms. A light degenerate radical has its first-order lowering instead, and a free F, Cl or Br atom has its hydride's shift plus that lowering (an atom's from the DFT code's built-in PBE atom)."}, "check_against_measurements": "This reaction counts as unchecked, as the check had too few cases like it. On 30 measured transition metals' bond enthalpies (nearly all to F, Cl or methyl, and none of them to Zr or Hf), ωB97M-V is off by a mean of 18 kJ/mol (4.8%), and passes the marks that were set beforehand.", "check_of_the_search": "Of 139 random reactions that were searched again, with 2.5 times the effort and other random starts, 0 of 263 species and 2 of 32 saddles came out over 4 kJ/mol lower. The largest fall in a barrier was 41 kJ/mol (13%). The reaction enthalpies moved by a mean of 0.1 kJ/mol (0.04%). That leaves out 1 whose repeat hadn't ended.", "doubts": ["Some of these results are doubtful; see the notes after them."], "products_less_reactants": {"enthalpy_at_298_K_kJ_per_mol": {"ωB97M-V": 556.6, "PBE0-D3(BJ)": 518.9, "r²SCAN-D4": 505.4, "ωB97M(2)": 551.1, "CCSD(T)": 552.9}, "agreement": "The 5 values agree on its sign. They span 51 kJ/mol, or 9% of ωB97M-V's.", "its_parts_kJ_per_mol": {"ωB97M-V electronic energy": 567.2, "spin–orbit shift": -0.1, "PBE0-D3(BJ) zero-point energy": -10.7, "heating to 298 K": 0.2}, "PBE0-D3(BJ)_entropy_at_298_K_J_per_mol_K": 178, "ωB97M-V_Gibbs_energy_at_1_bar_kJ_per_mol": {"298 K": 504, "500 K": 465, "700 K": 427}, "D3(BJ)_dispersion's_part_of_PBE0's_value_kJ_per_mol": 16.6}, "the_broken_bond_in_PBE0-D3(BJ)": {"ligand": "OAc", "binds": "by 2 of its 2 possible donor atoms", "distances_Å": {"Zr–O": [2.256, 2.303]}, "sum_of_those_bonds'_orders": 0.68, "ligand's_intrinsic_charge_e": -0.56, "ligand's_Bader_charge_e": -0.77, "electronic_energy_to_part_the_unrelaxed_fragments_kJ_per_mol": 571, "their_relaxation_afterwards_kJ_per_mol": {"the rest": -30, "the ligand": -11}}, "ceilings_on_the_rate": {"method": "A rough ceiling, as no path was searched: the equilibrium constant, times the rate at which the two products would rejoin if every collision of hard spheres 5 Å across did so, and at most kT/h. A barrier to rejoining, a change of spin or the need to line up makes the real rate lower, perhaps by powers of ten. It's the forward rate alone, in the high-pressure limit, so a small molecule at a reactor's pressure can be far slower, and a surface far faster. The rates aren't checked against measurements, and an error of 10 kJ/mol changes one 8-fold at 300 °C. The methods share their entropies, whose error can be tenfold too, and isn't in the spread.", "200 °C": {"log10_of_the_rate_per_s": {"ωB97M-V": -42.2, "PBE0-D3(BJ)": -38.0, "r²SCAN-D4": -36.5, "ωB97M(2)": -41.6, "CCSD(T)": -41.8}, "spread_across_methods_in_powers_of_ten": 5.7, "in_ωB97M-V": {"set_by": "the products' parting", "ΔH_kJ_per_mol": 555, "log10_of_the_prefactor_of_exp(−ΔH/RT)_per_s": 19.1}}, "300 °C": {"log10_of_the_rate_per_s": {"ωB97M-V": -31.4, "PBE0-D3(BJ)": -28.0, "r²SCAN-D4": -26.8, "ωB97M(2)": -30.9, "CCSD(T)": -31.1}, "spread_across_methods_in_powers_of_ten": 4.7, "in_ωB97M-V": {"set_by": "the products' parting", "ΔH_kJ_per_mol": 554, "log10_of_the_prefactor_of_exp(−ΔH/RT)_per_s": 19.0}}, "400 °C": {"log10_of_the_rate_per_s": {"ωB97M-V": -23.9, "PBE0-D3(BJ)": -21.0, "r²SCAN-D4": -19.9, "ωB97M(2)": -23.5, "CCSD(T)": -23.6}, "spread_across_methods_in_powers_of_ten": 4.0, "in_ωB97M-V": {"set_by": "the products' parting", "ΔH_kJ_per_mol": 552, "log10_of_the_prefactor_of_exp(−ΔH/RT)_per_s": 19.0}}}, "species": [{"species": "Zr(NMe2)3(OAc)", "name": "(acetato)tris(dimethylamido)zirconium", "formula": "C8H21N3O2Zr", "spin": "singlet", "starts_relaxed": {"by the learned potential": 32, "by DFT, until clearly higher": 2}, "in_PBE0-D3(BJ)": {"bonds_to_the_centre": [{"ligand": "NMe2", "count": 2, "distances_Å": {"Zr–N": 2.025}, "bond_order": 1.01, "relaxed_force_constant_N_per_m": 288, "ligand's_intrinsic_charge_e": -0.29}, {"ligand": "NMe2", "count": 1, "distances_Å": {"Zr–N": 2.045}, "bond_order": 0.99, "relaxed_force_constant_N_per_m": 279, "ligand's_intrinsic_charge_e": -0.31}, {"ligand": "OAc", "count": 1, "binds": "by 2 of its 2 possible donor atoms", "distances_Å": {"Zr–O": [2.256, 2.303]}, "sum_of_those_bonds'_orders": 0.68, "ligand's_intrinsic_charge_e": -0.56}], "angles_degrees": {"N–Zr–N": [102, 110], "N–Zr–O": [89, 96, 98, 118, 127, 146], "O–Zr–O": [57]}, "centre's_charge_e": {"intrinsic": 1.45, "Bader": 2.45}, "dipole_moment_D": 0.79, "highest_filled_level_eV": -5.93, "orbital_gap_eV": 5.63, "zero_point_energy_kJ_per_mol": 775.1, "entropy_at_298_K_J_per_mol_K": 634, "strongest_harmonic_infrared_bands_[cm⁻¹,km/mol]": [[984, 363], [1523, 378], [1596, 218], [2966, 424], [2972, 274]], "atoms_Å": "Zr 0.000 0.000 0.000; C -1.372 -2.723 -0.954; N -1.380 -1.312 -0.688; C -2.674 -0.703 -0.869; H -2.075 -3.265 -0.304; H -1.657 -2.942 -1.993; H -0.375 -3.135 -0.788; H -2.635 0.374 -0.649; H -3.435 -1.138 -0.206; H -3.034 -0.796 -1.903; C 1.763 -1.941 1.432; N 1.745 -0.974 0.358; C 3.019 -0.868 -0.303; H 2.016 -2.946 1.065; H 2.500 -1.679 2.205; H 0.789 -2.003 1.925; H 3.330 -1.832 -0.732; H 3.812 -0.554 0.391; H 2.967 -0.142 -1.114; C 1.226 2.293 -1.571; N 0.439 1.088 -1.675; C -0.020 0.871 -3.023; H 2.124 2.241 -2.204; H 0.658 3.182 -1.882; H 1.553 2.464 -0.542; H -0.631 1.711 -3.387; H 0.823 0.764 -3.722; H -0.620 -0.038 -3.082; O -0.775 0.056 2.168; C -0.736 1.316 2.172; C -1.088 2.091 3.398; O -0.372 1.924 1.119; H -1.713 1.498 4.061; H -1.576 3.026 3.128; H -0.162 2.338 3.922"}}, {"species": "Zr(NMe2)3", "name": "tris(dimethylamido)zirconium", "formula": "C6H18N3Zr", "spin": "doublet", "⟨S²⟩_in_ωB97M-V": 0.752, "starts_relaxed": {"by the learned potential": 32, "by DFT, until clearly higher": 1}, "in_PBE0-D3(BJ)": {"bonds_to_the_centre": [{"ligand": "NMe2", "count": 3, "distances_Å": {"Zr–N": 2.038}, "bond_order": 1.01, "relaxed_force_constant_N_per_m": 280, "ligand's_intrinsic_charge_e": -0.32}], "angles_degrees": {"N–Zr–N": [120]}, "centre's_charge_e": {"intrinsic": 0.97, "Bader": 1.82}, "centre's_intrinsic_spin_population": 1.06, "dipole_moment_D": 0.15, "highest_filled_level_eV": -3.89, "orbital_gap_eV": 3.01, "zero_point_energy_kJ_per_mol": 639.4, "entropy_at_298_K_J_per_mol_K": 526, "strongest_harmonic_infrared_bands_[cm⁻¹,km/mol]": [[549, 135], [982, 383], [1288, 153], [2968, 727], [3006, 228]], "atoms_Å": "Zr 0.000 0.000 0.000; C 1.768 2.464 -0.883; N 0.737 1.900 -0.054; C 0.171 2.877 0.843; H 2.158 1.722 -1.584; H 1.389 3.305 -1.481; H 2.613 2.841 -0.289; H 0.935 3.313 1.503; H -0.584 2.424 1.495; H -0.311 3.705 0.303; C -2.217 -1.719 1.071; N -1.838 -0.353 0.808; C -2.877 0.574 1.168; H -1.401 -2.409 0.830; H -3.095 -2.025 0.484; H -2.457 -1.877 2.132; H -3.108 0.536 2.243; H -2.591 1.600 0.924; H -3.810 0.362 0.627; C 2.380 -1.300 -1.291; N 0.989 -1.499 -0.965; C 0.509 -2.780 -1.409; H 2.557 -1.315 -2.376; H 3.017 -2.074 -0.840; H 2.740 -0.338 -0.911; H -0.555 -2.899 -1.192; H 0.632 -2.901 -2.495; H 1.046 -3.610 -0.926"}}, {"species": "OAc", "name": "the neutral radical of the acetato ligand", "formula": "C2H3O2", "smiles": "CC([O])=O", "spin": "doublet", "⟨S²⟩_in_ωB97M-V": 0.757}], "notes_on_the_results": {"doubts": ["The DFT code warned of OAc in CCSD(T) (other roots, reference not lowest), so that method's value is less sure."]}, "run_times": ["search over shapes, conformers and spins, with the learned potential OrbMol-v2, 3 runs (7 to 35 atoms): 19 to 390 s each on 4 vCPUs (AMD EPYC).", "PBE0-D3(BJ) relaxations and vibrations, in the DFT code, 2 runs (28 to 35 atoms): 262 to 824 s each on 16 vCPUs (AMD EPYC).", "single points in four functionals, with PBE0's charges and bond orders, in the DFT code, 2 runs (28 to 35 atoms): 202 to 234 s each on 16 vCPUs (AMD EPYC).", "PBE0-D3(BJ) relaxations and vibrations, in the DFT code (7 atoms): 73 s on 4 vCPUs (AMD EPYC).", "single points in four functionals, with PBE0's charges and bond orders, in the DFT code (7 atoms): 21 s on 4 vCPUs (AMD EPYC).", "PBE0 single points without and with spin–orbit coupling, in the DFT code (35 atoms): 43 s on 16 vCPUs (AMD EPYC).", "CCSD(T) in a triple-zeta basis, and MP2 in a quadruple-zeta one, in the DFT code, 2 runs (28 to 35 atoms): 73 to 113 s each on one H200.", "PBE0 single points without and with spin–orbit coupling, in the DFT code (28 atoms): 133 s on 8 vCPUs (AMD EPYC).", "PBE0 single points without and with spin–orbit coupling, in the DFT code (7 atoms): 17 s on 4 vCPUs (AMD EPYC).", "CCSD(T) in a triple-zeta basis, and MP2 in a quadruple-zeta one, in the DFT code, 2 runs (7 atoms): 58 to 77 s each on 8 vCPUs (AMD EPYC, Intel Xeon).", "PBE0-D3(BJ) single points of the two unrelaxed fragments, in the DFT code (28 atoms): 57 s on 8 vCPUs (AMD EPYC)."]}